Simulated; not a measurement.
{"formula": "BaMg2As2", "space_group": "P-3m1", "property": "electronic permittivity and Born charges", "method": {"name": "HSE06 perturbation theory, with the ions held, on the structure from r²SCAN+rVV10", "program": "dft", "known_error": "In our tests of HSE06 on 19 crystals without moments, the electronic permittivity was typically 2% from the measured one, and at worst 35% too low."}, "notes": ["The indices and the reflectance, at normal incidence, hold well below the gap and above the vibrations, and the polarisability is by Clausius and Mossotti's relation. A single permittivity is a mean over directions, and the single index and the reflectance follow from the mean electronic permittivity. The principal indices are listed lowest first, and the birefringence is their spread.", "Tensors have x along a and y in the plane of a and b, and a Born tensor is that of the atom at its site's listed position, with a row for each direction of the field.", "The structure's stability wasn't tested in HSE06.", "The remaining notes are on the crystal's structure and ground state.", "The gap in r²SCAN+rVV10 is typically 20 to 30% too narrow, by our tests."], "caution": "Some of these results are doubtful; see the notes after them.", "structure": {"cell": {"a": 4.47, "c": 7.723}, "sites": [["Ba", "1a", 0, 0, 0], ["Mg", "2d", "1/3", "2/3", 0.3772], ["As", "2d", "1/3", "2/3", 0.7265]], "relaxed_in": "r²SCAN+rVV10", "starting_structure": "a calculated one from the Materials Project"}, "values": {"electronic_permittivity": 7.8, "refractive_index": 2.79, "principal_refractive_indices": [2.782, 2.782, 2.815], "birefringence": 0.033, "reflectance_below_the_gap": 0.223, "electronic_polarisability_Å3_per_formula_unit": 22.1, "electronic_permittivity_tensor": [[7.74, 0, 0], [0, 7.74, 0], [0, 0, 7.92]], "born_charges_e": [{"site": "Ba", "mean": 2.65, "tensor": [[2.36, 0, 0], [0, 2.36, 0], [0, 0, 3.22]]}, {"site": "Mg", "mean": 1.73, "tensor": [[1.79, 0, 0], [0, 1.79, 0], [0, 0, 1.6]]}, {"site": "As", "mean": -3.05, "tensor": [[-2.97, 0, 0], [0, -2.97, 0], [0, 0, -3.21]]}]}, "ground_state": {"method": "r²SCAN+rVV10", "program": "dft", "energy_above_hull_meV_per_atom": 0, "magnetic_order": "none"}, "notes_on_the_results": {"notes": ["Where the gap without exact exchange is narrow or closed, as it is here, HSE06's electronic permittivity can be far off."]}, "run_times": {"this_property": ["HSE06 single point (5 atoms, 36 k-points): 12 s on 16 vCPUs (AMD EPYC).", "HSE06 DFPT permittivity and Born charges with their ground state (5 atoms, 36 k-points): 2.5 min on 16 vCPUs (AMD EPYC).", "HSE06 DFPT permittivity and Born charges with their ground state (5 atoms, 196 k-points, 256-point k-mesh for the field's response in a reduced basis, 18-point k-mesh for the exact exchange in that response): 5.0 min on 32 vCPUs (AMD EPYC).", "Together these used 3.4 vCPU-hours."]}}